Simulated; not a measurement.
{"formula": "KF", "space_group": "Fm-3m", "property": "sound speeds, the Debye temperature, and rough estimates of the thermal conductivity", "method": {"name": "Christoffel's equation for sound, starting from the crystal as relaxed in r²SCAN", "program": "VASP 6.6.1", "run_in": "r²SCAN", "by_quantity": ["Debye temperature, longitudinal speed of sound, transverse speed of sound: r²SCAN, from the elastic constants"], "in_general": "The elastic constants, from strained cells in the ground state's own method, give the speeds and the Debye temperature. Cahill's model gives the conductivity of a glass, and Slack's formula a rough one for the crystal, with no scattering calculated and the anharmonicity guessed from Poisson's ratio. In our test on 51 measured crystals, with r²SCAN's elastic constants, Slack's was typically off by a factor of 2.6, either way. The ground state's own program gives the stresses. Our own scripts fit the elastic constants to them, and apply the published formulas."}, "values": {"longitudinal_sound_speed_of_a_polycrystal_in_km/s": 4.8, "shear_sound_speed_of_a_polycrystal_in_km/s": 2.65, "Debye_mean_of_the_sound_speeds_in_km/s": 2.9, "highest_sound_speed_in_any_direction_in_km/s": 5.46, "lowest_sound_speed_in_any_direction_in_km/s": 2.19, "acoustic_impedance_of_a_polycrystal_in_MRayl": 12.3, "Debye_temperature_from_the_elastic_constants_in_K": 324, "least_lattice_thermal_conductivity_at_300_K_by_Cahill's_model_in_W/(m_K)": 0.73, "lattice_thermal_conductivity_at_300_K_by_Slack's_formula_in_W/(m_K)": 6.4}, "structure": {"cell": {"a": 5.315}, "sites": [["K", "4a", 0, 0, 0], ["F", "4b", 0.5, 0.5, 0.5]], "relaxed_in": "r²SCAN", "starting_structure": "a measured one from the Crystallography Open Database"}, "notes_on_the_results": {"notes": ["Sound, from the elastic constants by VASP's r²SCAN: in a polycrystal 4.80 km/s lengthwise and 2.65 in shear, from a bulk modulus of 35.0 GPa, a shear modulus of 18.1 GPa and a density of 2.57 g/cm³. Its acoustic impedance is 12.3 MRayl.", "The three waves' speeds in km/s are 5.46, 2.19 and 2.19 along a. Over all directions they range from 2.19 to 5.46.", "Debye temperature: 324 K, from a mean speed of 2.90 km/s, which is over the single crystal's directions and weights the slowest waves most.", "Cahill's model gives 0.73 W/(m K) at 300 K for the conductivity that its lattice would have as a glass, which is roughly the least that it could have.", "Slack's formula gives 6.4 W/(m K) at 300 K, for 2 atoms in the primitive cell and a Grüneisen parameter of 1.65, which is only guessed from Poisson's ratio, 0.28. No scattering of phonons was calculated."]}, "run_times": {"this_calculation": ["The learned potential PET-OMat, finite-difference Hessian to precondition DFT's relaxation, 2 runs (2 atoms): 1 s each on 4 vCPUs (AMD EPYC).", "VASP, r²SCAN relaxation in a fixed cell for the elastic constants, 2 runs (2 atoms, 8×8×8 k-mesh, 1 step): 19 to 20 s each on 4 vCPUs (AMD EPYC).", "Together these used 2.7 vCPU-minutes."]}}